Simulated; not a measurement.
{"formula": "BaNiSn3", "space_group": "I4mm", "property": "plasma frequency and Fermi velocity", "method": {"name": "r²SCAN", "program": "The DFT code and BoltzTraP2 26.3.1", "known_error": "In our tests on 28 metals, its plasma frequencies missed the measured ones by 13% in the median and were mostly too high, most of all in the magnets Fe and FeSn, at 1.7 and 2.6 times the measured."}, "notes": ["BoltzTraP2 interpolated the bands from 153 irreducible k-points. The sums over the Fermi surface are at 300 K, without spin–orbit coupling. The plasma frequency is Drude's, unscreened. All electrons are taken to have one mean free path λ, which isn't calculated. Correlations that make electrons heavier are left out."], "values": {"plasma_frequency_eV": 4.02, "rms_fermi_velocity_1e5_m_per_s": 6.44, "resistivity_times_mean_free_path_1e-16_ohm_m2": 20.9, "lowest_plasma_frequency_eV": 3.55, "highest_plasma_frequency_eV": 4.24, "resistivity_times_mean_free_path_along_best_axis_1e-16_ohm_m2": 19.4, "resistivity_times_mean_free_path_along_worst_axis_1e-16_ohm_m2": 24.6}, "structure": {"cell": {"a": 4.833, "c": 10.97}, "sites": [["Ba", "2a", 0, 0, 0], ["Ni", "2a", 0, 0, 0.3415], ["Sn", "2a", 0, 0, 0.5738], ["Sn", "4b", 0, 0.5, 0.2511]], "relaxed_in": "r²SCAN", "starting_structure": "a calculated one from the Materials Project"}, "ground_state": {"method": "r²SCAN", "program": "dft", "energy_above_hull_meV_per_atom": 10, "magnetic_order": "none"}, "notes_on_the_results": {"notes": ["The plasma frequency is 4.24 eV in the ab plane and 3.55 along c, with a root mean square of 4.02.", "The resistivity times λ is 19.4 × 10⁻¹⁶ Ω m² in the ab plane and 24.6 along c, with a harmonic mean of 20.9."]}, "run_times": {"this_property": ["r²SCAN single point with band energies, 3 runs (5 atoms, 400 k-points): from 11 s (bands at 66 k-points) to 42 s (bands at 153 k-points) on 4 vCPUs (AMD EPYC), summing to 79 s.", "BoltzTraP2, band interpolation and Boltzmann transport, 2 runs (5 atoms, 4 bands): 6 s (153 irreducible k-points) and 7 s (66 irreducible k-points) on 4 vCPUs (AMD EPYC).", "Together these used 6.1 vCPU-minutes."]}}